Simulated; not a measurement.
{"formula": "Y2ZnGe", "space_group": "P2_1/m", "property": "Bader charges", "method": {"name": "r²SCAN, with Bader's analysis of the density", "program": "our DFT code", "known_error": "In our tests on over 100 crystals, our DFT code's and VASP's mean charges of an element differed by 0.01 e in the median, and by about 0.3 e at most, in perchlorates, where our DFT code's match a calculation with all the electrons."}, "notes": ["A Bader charge is not an oxidation state: in a salt it's usually smaller, and in an alloy it also counts how the atoms share the space.", "Our own script averages the atoms' charges, and gives any maximum of the density on a bond between two like atoms of a non-metal or metalloid to those atoms.", "Electrons between the atoms, as in an electride, count as an atom's unless the density has a maximum there."], "caution": "The crystal's structure or ground state is in some doubt; see the notes after the results.", "values": {"mean_charges_e": {"Y": 1.57, "Zn": -1.3, "Ge": -1.84}, "mean_basin_volumes_Å3": {"Y": 17.8, "Zn": 26.7, "Ge": 31.0}}, "structure": {"cell": {"a": 5.803, "b": 4.074, "c": 8.34, "beta": 108.99}, "sites": [["Y", "2e", 0.2106, 0.25, 0.4287], ["Y", "2e", 0.7117, 0.25, 0.9302], ["Zn", "2e", 0.639, 0.25, 0.286], ["Ge", "2e", 0.1389, 0.25, 0.7882]], "relaxed_in": "r²SCAN", "starting_structure": "a calculated one from the Alexandria database"}, "ground_state": {"method": "r²SCAN", "program": "our DFT code", "energy_above_hull_meV_per_atom": 49, "magnetic_order": "ferromagnetic", "kind_of_order_is_decided_in_this_method": false}, "notes_on_the_results": {"notes": ["The remaining notes are on the crystal's structure and ground state.", "DFT often gives a metal weak moments that the real one lacks, so this one's may not be real."]}, "run_times": {"this_property": ["Our DFT code, r²SCAN single point with Bader charges (8 atoms, 480 k-points, spin-polarised): 48 s on 16 vCPUs (AMD EPYC)."]}}